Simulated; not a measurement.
{"formula": "Sc2(CN2)3", "space_group": "C2/m", "property": "Bader charges", "method": {"name": "r²SCAN, with Bader's analysis of the density", "program": "our DFT code", "known_error": "In our tests on over 100 crystals, our DFT code's and VASP's mean charges of an element differed by 0.01 e in the median, and by about 0.3 e at most, in perchlorates, where our DFT code's match a calculation with all the electrons."}, "notes": ["A Bader charge is not an oxidation state: in a salt it's usually smaller, and in an alloy it also counts how the atoms share the space.", "Our own script averages the atoms' charges, and gives any maximum of the density on a bond between two like atoms of a non-metal or metalloid to those atoms.", "The remaining notes are on the crystal's structure and ground state.", "The gap in r²SCAN is typically 20 to 30% too narrow, by our tests."], "values": {"mean_charges_e": {"Sc": 2.09, "C": 1.81, "N": -1.6}, "mean_basin_volumes_Å3": {"Sc": 9.2, "C": 5.2, "N": 14.4}}, "structure": {"cell": {"a": 13.624, "b": 3.507, "c": 5.061, "beta": 95.84}, "sites": [["Sc", "4i", 0.1331, 0, 0.5651], ["C", "2a", 0, 0, 0], ["C", "4i", 0.3287, 0, 0.9074], ["N", "4i", 0.0131, 0, 0.2424], ["N", "4i", 0.3087, 0, 0.6628], ["N", "4i", 0.3449, 0, 0.1455]], "relaxed_in": "r²SCAN", "starting_structure": "a calculated one from the Alexandria database"}, "ground_state": {"method": "r²SCAN", "program": "our DFT code", "energy_above_hull_meV_per_atom": 66, "magnetic_order": "none"}, "notes_on_the_results": {"notes": ["The remaining notes are on the crystal's structure and ground state.", "The crystal lies 66 meV per atom above another structure of this formula, one from the Materials Project in space group R-3c."]}, "run_times": {"this_property": ["Our DFT code, r²SCAN single point with Bader charges (11 atoms, 360 k-points): 20 s on 4 vCPUs (AMD EPYC)."]}}